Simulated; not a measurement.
{"material": "amorphous Ge₀.₆Mg₀.₄O₁.₆ on 4H-SiC", "family": "amorphous insulators on GaN and silicon carbide", "design": {"channel": "4H-SiC", "host": "Ge", "guest": "Mg", "share": 0.4, "nitrogen": 0}, "what": "one periodic stack of amorphous Ge₀.₆Mg₀.₄O₁.₆ and 4H-SiC(0001), with two interfaces", "formula": "Mg17C120Ge26H24O81Si120", "method": "Quenched from the melt with the learned potential PET-MAD, and partly relaxed in r²SCAN with the channel's inner planes held. The barriers use this stack's line-up, HSE06 edges for the channel, and dielectric-dependent PBE0 edges for the vibrating glass. The channel is two mirrored halves, whose backs are capped with hydrogen and face each other across a gap.", "check_against_measurements": {"summary": "Barriers for holes were compared with 18 photoemission values from three groups, mostly of simple oxides on GaN. A change of insulator within one group's values was 0.63 eV off, against 1.03 eV for predicting no change, but among the metal oxides alone it was hardly better than predicting no change. Barriers for electrons failed the same check (1.6 eV off, no better than no change), and oxynitrides, the interface's own dipole and the other properties are unchecked.", "properties": {"barrier for holes": {"bar": "missed, with an error in a change of 0.63 eV, where 0.5 was allowed and predicting no change gives 1.03", "least_change_taken_as_resolved": "0.65 eV"}}, "failed": {"barrier for electrons": "an error in a change of 1.63 eV, against a bar of 0.50 and 1.60 for predicting no change"}}, "known_limit": "Against 12 measured cases on GaN and SiC, ten of this method's conduction edges were within about 0.8 eV, as often high as low. MgO's was about 3 eV too low, and that of an oxide of Al and Ti 1.5 eV too high. So a change in the barrier for electrons between insulators was no better than predicting none.", "caveats": ["By our own rule, a cell is partly crystallised if its cations' strongest Bragg peak is over half a perfect crystal's. Glassy ones have 0.15 to 0.4 of it, and some lie between.", "The hybrid's gaps of these glasses can miss those of real films by about 2 eV either way. Silica's is 9.9 eV against a measured 8.9 (Afanas'ev and Stesmans, 2000), and MgO's barriers on GaN are 2.3 eV for holes and 0.1 for electrons, against a measured 1.2 and 2.8 (Supardan and colleagues, 2019)."], "quench_ps": 13.8, "partly_crystallised": false, "strongest_bragg_peak_of_the_cations": 0.18, "barriers_ev": {"electrons": -0.295, "holes": 3.26}, "r2scan_gap_at_one_k_point_ev": 1.786, "largest_force_left_ev_angstrom": 0.037, "structure_from_learned_potential": {"lattice_angstrom": [[9.228, 5.328, 0.0], [-9.228, 5.328, 0.0], [0.0, 0.0, 47.346]], "sites_fractional": [["Si", 0.0017, 0.5006, 0.5786], ["Si", 0.17, 0.8398, 0.5787], ["Si", 0.9982, 0.9996, 0.5781], ["Si", 0.1615, 0.3325, 0.5781], ["Si", 0.3292, 0.665, 0.5803], ["Si", 0.3303, 0.1682, 0.577], ["Si", 0.5003, 0.5041, 0.5801], ["Si", 0.6687, 0.8384, 0.5788], ["Si", 0.4981, 0.0091, 0.5802], ["Si", 0.6721, 0.3387, 0.5807], ["Si", 0.8387, 0.6727, 0.5798], ["Si", 0.8312, 0.1665, 0.5803], ["C", 0.1673, 0.6699, 0.566], ["C", 0.3338, 0.0035, 0.5646], ["C", 0.1639, 0.1686, 0.565], ["C", 0.3322, 0.5008, 0.5661], ["C", 0.4971, 0.8363, 0.5679], ["C", 0.5017, 0.3372, 0.5669], ["C", 0.6684, 0.6693, 0.5666], ["C", 0.8335, 0.0023, 0.5652], ["C", 0.6659, 0.1695, 0.5661], ["C", 0.8363, 0.505, 0.5662], ["C", 0.0019, 0.8356, 0.5651], ["C", 0.9978, 0.3337, 0.5652], ["Si", 0.1669, 0.6672, 0.526], ["Si", 0.3338, 0.0004, 0.5253], ["Si", 0.1658, 0.167, 0.5253], ["Si", 0.3332, 0.5002, 0.526], ["Si", 0.4992, 0.8341, 0.5266], ["Si", 0.5009, 0.3343, 0.5263], ["Si", 0.6671, 0.6669, 0.5262], ["Si", 0.8332, 0.0005, 0.5257], ["Si", 0.6663, 0.167, 0.5263], ["Si", 0.8338, 0.5008, 0.5261], ["Si", 0.0, 0.8333, 0.5256], ["Si", 0.9991, 0.333, 0.5257], ["C", 0.1667, 0.5, 0.5125], ["C", 0.3333, 0.8333, 0.5125], ["C", 0.1667, 1.0, 0.5125], ["C", 0.3333, 0.3333, 0.5125], ["C", 0.5, 0.6667, 0.5125], ["C", 0.5, 0.1667, 0.5125], ["C", 0.6667, 0.5, 0.5125], ["C", 0.8333, 0.8333, 0.5125], ["C", 0.6667, 1.0, 0.5125], ["C", 0.8333, 0.3333, 0.5125], ["C", 0.0, 0.6667, 0.5125], ["C", 0.0, 0.1667, 0.5125], ["Si", 0.1667, 0.5, 0.4725], ["Si", 0.3333, 0.8333, 0.4725], ["Si", 0.1667, 1.0, 0.4725], ["Si", 0.3333, 0.3333, 0.4725], ["Si", 0.5, 0.6667, 0.4725], ["Si", 0.5, 0.1667, 0.4725], ["Si", 0.6667, 0.5, 0.4725], ["Si", 0.8333, 0.8333, 0.4725], ["Si", 0.6667, 1.0, 0.4725], ["Si", 0.8333, 0.3333, 0.4725], ["Si", 0.0, 0.6667, 0.4725], ["Si", 0.0, 0.1667, 0.4725], ["C", 0.1667, 0.6667, 0.4591], ["C", 0.3333, 0.0, 0.4591], ["C", 0.1667, 0.1667, 0.4591], ["C", 0.3333, 0.5, 0.4591], ["C", 0.5, 0.8333, 0.4591], ["C", 0.5, 0.3333, 0.4591], ["C", 0.6667, 0.6667, 0.4591], ["C", 0.8333, 0.0, 0.4591], ["C", 0.6667, 0.1667, 0.4591], ["C", 0.8333, 0.5, 0.4591], ["C", 0.0, 0.8333, 0.4591], ["C", 0.0, 0.3333, 0.4591], ["Si", 0.1667, 0.6667, 0.4193], ["Si", 0.3333, 0.0, 0.4193], ["Si", 0.1667, 0.1667, 0.4193], ["Si", 0.3333, 0.5, 0.4193], ["Si", 0.5, 0.8333, 0.4193], ["Si", 0.5, 0.3333, 0.4193], ["Si", 0.6667, 0.6667, 0.4193], ["Si", 0.8333, 0.0, 0.4193], ["Si", 0.6667, 0.1667, 0.4193], ["Si", 0.8333, 0.5, 0.4193], ["Si", 0.0, 0.8333, 0.4193], ["Si", 0.0, 0.3333, 0.4193], ["C", 1.0, 0.5, 0.4061], ["C", 0.1667, 0.8333, 0.4061], ["C", 0.0, 0.0, 0.4061], ["C", 0.1667, 0.3333, 0.4061], ["C", 0.3333, 0.6667, 0.4061], ["C", 0.3333, 0.1667, 0.4061], ["C", 0.5, 0.5, 0.4061], ["C", 0.6667, 0.8333, 0.4061], ["C", 0.5, 1.0, 0.4061], ["C", 0.6667, 0.3333, 0.4061], ["C", 0.8333, 0.6667, 0.4061], ["C", 0.8333, 0.1667, 0.4061], ["Si", 1.0, 0.5, 0.3661], ["Si", 0.1667, 0.8333, 0.3661], ["Si", 0.0, 0.0, 0.3661], ["Si", 0.1667, 0.3333, 0.3661], ["Si", 0.3333, 0.6667, 0.3661], ["Si", 0.3333, 0.1667, 0.3661], ["Si", 0.5, 0.5, 0.3661], ["Si", 0.6667, 0.8333, 0.3661], ["Si", 0.5, 1.0, 0.3661], ["Si", 0.6667, 0.3333, 0.3661], ["Si", 0.8333, 0.6667, 0.3661], ["Si", 0.8333, 0.1667, 0.3661], ["C", 0.1667, 0.6667, 0.3528], ["C", 0.3333, 0.0, 0.3528], ["C", 0.1667, 0.1667, 0.3528], ["C", 0.3333, 0.5, 0.3528], ["C", 0.5, 0.8333, 0.3528], ["C", 0.5, 0.3333, 0.3528], ["C", 0.6667, 0.6667, 0.3528], ["C", 0.8333, 0.0, 0.3528], ["C", 0.6667, 0.1667, 0.3528], ["C", 0.8333, 0.5, 0.3528], ["C", 0.0, 0.8333, 0.3528], ["C", 0.0, 0.3333, 0.3528], ["H", 0.1667, 0.6667, 0.3302], ["H", 0.3333, 0.0, 0.3302], ["H", 0.1667, 0.1667, 0.3302], ["H", 0.3333, 0.5, 0.3302], ["H", 0.5, 0.8333, 0.3302], ["H", 0.5, 0.3333, 0.3302], ["H", 0.6667, 0.6667, 0.3302], ["H", 0.8333, 0.0, 0.3302], ["H", 0.6667, 0.1667, 0.3302], ["H", 0.8333, 0.5, 0.3302], ["H", 0.0, 0.8333, 0.3302], ["H", 0.0, 0.3333, 0.3302], ["Si", 0.0037, 0.5037, 0.9984], ["Si", 0.1714, 0.8393, 0.9987], ["Si", 0.0019, 0.0033, 0.9989], ["Si", 0.1685, 0.3397, 0.0024], ["Si", 0.3416, 0.6709, 0.9996], ["Si", 0.3335, 0.1783, 0.9991], ["Si", 0.5072, 0.5063, 0.0024], ["Si", 0.6658, 0.8341, 0.0], ["Si", 0.4994, 0.0065, 0.9988], ["Si", 0.6695, 0.3401, 0.001], ["Si", 0.8384, 0.67, 0.0008], ["Si", 0.8349, 0.1702, 1.0], ["C", 0.1717, 0.6704, 0.0118], ["C", 0.3343, 0.0091, 0.0121], ["C", 0.1663, 0.17, 0.0134], ["C", 0.3393, 0.5054, 0.0142], ["C", 0.5022, 0.8394, 0.0131], ["C", 0.5015, 0.3372, 0.0137], ["C", 0.672, 0.6722, 0.0141], ["C", 0.8343, 0.0013, 0.0123], ["C", 0.6672, 0.1708, 0.013], ["C", 0.8382, 0.5038, 0.0137], ["C", 0.004, 0.8378, 0.0125], ["C", 0.0007, 0.3376, 0.0135], ["Si", 0.1674, 0.6672, 0.0524], ["Si", 0.3335, 0.0018, 0.0525], ["Si", 0.1663, 0.1664, 0.0532], ["Si", 0.3344, 0.5013, 0.0537], ["Si", 0.5002, 0.8346, 0.053], ["Si", 0.4999, 0.3333, 0.0535], ["Si", 0.6677, 0.6679, 0.0537], ["Si", 0.8335, 0.0, 0.0527], ["Si", 0.6666, 0.1671, 0.0529], ["Si", 0.8346, 0.5005, 0.0532], ["Si", 0.0009, 0.8342, 0.0528], ["Si", 0.9995, 0.3342, 0.0532], ["C", 0.1667, 0.5, 0.0664], ["C", 0.3333, 0.8333, 0.0664], ["C", 0.1667, 1.0, 0.0664], ["C", 0.3333, 0.3333, 0.0664], ["C", 0.5, 0.6667, 0.0664], ["C", 0.5, 0.1667, 0.0664], ["C", 0.6667, 0.5, 0.0664], ["C", 0.8333, 0.8333, 0.0664], ["C", 0.6667, 1.0, 0.0664], ["C", 0.8333, 0.3333, 0.0664], ["C", 0.0, 0.6667, 0.0664], ["C", 0.0, 0.1667, 0.0664], ["Si", 0.1667, 0.5, 0.1064], ["Si", 0.3333, 0.8333, 0.1064], ["Si", 0.1667, 1.0, 0.1064], ["Si", 0.3333, 0.3333, 0.1064], ["Si", 0.5, 0.6667, 0.1064], ["Si", 0.5, 0.1667, 0.1064], ["Si", 0.6667, 0.5, 0.1064], ["Si", 0.8333, 0.8333, 0.1064], ["Si", 0.6667, 1.0, 0.1064], ["Si", 0.8333, 0.3333, 0.1064], ["Si", 0.0, 0.6667, 0.1064], ["Si", 0.0, 0.1667, 0.1064], ["C", 0.1667, 0.6667, 0.1197], ["C", 0.3333, 0.0, 0.1197], ["C", 0.1667, 0.1667, 0.1197], ["C", 0.3333, 0.5, 0.1197], ["C", 0.5, 0.8333, 0.1197], ["C", 0.5, 0.3333, 0.1197], ["C", 0.6667, 0.6667, 0.1197], ["C", 0.8333, 0.0, 0.1197], ["C", 0.6667, 0.1667, 0.1197], ["C", 0.8333, 0.5, 0.1197], ["C", 0.0, 0.8333, 0.1197], ["C", 0.0, 0.3333, 0.1197], ["Si", 0.1667, 0.6667, 0.1596], ["Si", 0.3333, 0.0, 0.1596], ["Si", 0.1667, 0.1667, 0.1596], ["Si", 0.3333, 0.5, 0.1596], ["Si", 0.5, 0.8333, 0.1596], ["Si", 0.5, 0.3333, 0.1596], ["Si", 0.6667, 0.6667, 0.1596], ["Si", 0.8333, 0.0, 0.1596], ["Si", 0.6667, 0.1667, 0.1596], ["Si", 0.8333, 0.5, 0.1596], ["Si", 0.0, 0.8333, 0.1596], ["Si", 0.0, 0.3333, 0.1596], ["C", 1.0, 0.5, 0.1727], ["C", 0.1667, 0.8333, 0.1727], ["C", 0.0, 0.0, 0.1727], ["C", 0.1667, 0.3333, 0.1727], ["C", 0.3333, 0.6667, 0.1727], ["C", 0.3333, 0.1667, 0.1727], ["C", 0.5, 0.5, 0.1727], ["C", 0.6667, 0.8333, 0.1727], ["C", 0.5, 1.0, 0.1727], ["C", 0.6667, 0.3333, 0.1727], ["C", 0.8333, 0.6667, 0.1727], ["C", 0.8333, 0.1667, 0.1727], ["Si", 1.0, 0.5, 0.2127], ["Si", 0.1667, 0.8333, 0.2127], ["Si", 0.0, 0.0, 0.2127], ["Si", 0.1667, 0.3333, 0.2127], ["Si", 0.3333, 0.6667, 0.2127], ["Si", 0.3333, 0.1667, 0.2127], ["Si", 0.5, 0.5, 0.2127], ["Si", 0.6667, 0.8333, 0.2127], ["Si", 0.5, 1.0, 0.2127], ["Si", 0.6667, 0.3333, 0.2127], ["Si", 0.8333, 0.6667, 0.2127], ["Si", 0.8333, 0.1667, 0.2127], ["C", 0.1667, 0.6667, 0.226], ["C", 0.3333, 0.0, 0.226], ["C", 0.1667, 0.1667, 0.226], ["C", 0.3333, 0.5, 0.226], ["C", 0.5, 0.8333, 0.226], ["C", 0.5, 0.3333, 0.226], ["C", 0.6667, 0.6667, 0.226], ["C", 0.8333, 0.0, 0.226], ["C", 0.6667, 0.1667, 0.226], ["C", 0.8333, 0.5, 0.226], ["C", 0.0, 0.8333, 0.226], ["C", 0.0, 0.3333, 0.226], ["H", 0.1667, 0.6667, 0.2486], ["H", 0.3333, 0.0, 0.2486], ["H", 0.1667, 0.1667, 0.2486], ["H", 0.3333, 0.5, 0.2486], ["H", 0.5, 0.8333, 0.2486], ["H", 0.5, 0.3333, 0.2486], ["H", 0.6667, 0.6667, 0.2486], ["H", 0.8333, 0.0, 0.2486], ["H", 0.6667, 0.1667, 0.2486], ["H", 0.8333, 0.5, 0.2486], ["H", 0.0, 0.8333, 0.2486], ["H", 0.0, 0.3333, 0.2486], ["O", 0.0562, 0.023, 0.7618], ["Mg", 0.624, 0.267, 0.8997], ["O", 0.661, 0.0146, 0.6628], ["O", 0.3774, 0.1541, 0.7603], ["Ge", 0.4238, 0.8142, 0.8903], ["Mg", 0.3342, 0.7669, 0.735], ["O", 0.2235, 0.3338, 0.7637], ["O", 0.2014, 0.5147, 0.7247], ["O", 0.3245, 0.9103, 0.664], ["O", 0.1466, 0.9958, 0.6553], ["O", 0.2834, 0.8143, 0.9118], ["Ge", 0.2633, 0.2994, 0.8352], ["O", 0.7301, 0.3395, 0.6681], ["Ge", 0.4987, 0.8864, 0.7904], ["Ge", 0.028, 0.0384, 0.928], ["O", 0.9364, 0.433, 0.8618], ["O", 0.6966, 0.3517, 0.6144], ["O", 0.1382, 0.3681, 0.8322], ["Mg", 0.1883, 0.6785, 0.9464], ["O", 0.3287, 0.2006, 0.9634], ["Mg", 0.1578, 0.7718, 0.8736], ["O", 0.7617, 0.4529, 0.918], ["O", 0.1357, 0.9724, 0.9113], ["O", 0.3543, 0.6659, 0.9646], ["O", 0.9663, 0.3115, 0.7047], ["Ge", 0.3244, 0.0204, 0.6343], ["O", 0.9611, 0.7464, 0.87], ["Mg", 0.7688, 0.0655, 0.8908], ["Ge", 0.2833, 0.3296, 0.944], ["Ge", 0.6808, 0.8672, 0.7386], ["Ge", 0.6975, 0.8872, 0.648], ["O", 0.9977, 0.992, 0.6124], ["O", 0.8406, 0.9795, 0.7187], ["O", 0.8377, 0.6643, 0.9662], ["O", 0.4163, 0.1655, 0.9086], ["O", 0.8425, 0.3165, 0.8148], ["O", 0.8632, 0.1293, 0.8556], ["Ge", 0.5657, 0.3312, 0.6748], ["Ge", 0.1068, 0.3276, 0.735], ["Ge", 0.5137, 0.6582, 0.942], ["O", 0.5312, 0.7312, 0.6606], ["O", 0.0068, 0.0023, 0.9642], ["O", 0.7143, 0.164, 0.9169], ["Ge", 0.8954, 0.919, 0.7854], ["Mg", 0.8307, 0.3312, 0.9432], ["Ge", 0.0182, 0.0126, 0.7219], ["O", 0.5314, 0.7855, 0.8155], ["O", 0.2898, 0.4425, 0.6564], ["O", 0.1447, 0.2207, 0.9204], ["O", 0.7488, 0.7923, 0.8548], ["O", 0.8458, 0.8744, 0.6598], ["O", 0.9514, 0.8318, 0.8094], ["O", 0.824, 0.1586, 0.6139], ["O", 0.2167, 0.1963, 0.8665], ["Mg", 0.4867, 0.8976, 0.6855], ["Mg", 0.4981, 0.0662, 0.8453], ["O", 0.412, 0.1972, 0.6572], ["O", 0.3107, 0.6416, 0.6153], ["Ge", 0.7805, 0.4008, 0.841], ["O", 0.4387, 0.9883, 0.7195], ["O", 0.1841, 0.8425, 0.9645], ["O", 0.7635, 0.7944, 0.7617], ["O", 0.2983, 0.9772, 0.8618], ["Mg", 0.6906, 0.1829, 0.6374], ["Mg", 0.768, 0.1599, 0.7842], ["O", 0.494, 0.0092, 0.9643], ["Ge", 0.1671, 0.4882, 0.6331], ["Mg", 0.8676, 0.5134, 0.64], ["Mg", 0.2333, 0.2283, 0.6416], ["Ge", 0.9585, 0.3007, 0.8416], ["O", 0.5236, 0.5134, 0.9672], ["O", 0.5344, 0.8002, 0.917], ["O", 0.6415, 0.9678, 0.7635], ["O", 0.8612, 0.9657, 0.9113], ["O", 0.4866, 0.0337, 0.6153], ["O", 0.3337, 0.7912, 0.7751], ["Mg", 0.3801, 0.6175, 0.8348], ["Mg", 0.6583, 0.005, 0.9454], ["O", 0.5246, 0.786, 0.7189], ["Mg", 0.3309, 0.0059, 0.9397], ["O", 0.6739, 0.3593, 0.9663], ["O", 0.6476, 0.8215, 0.9651], ["O", 0.1327, 0.1964, 0.7153], ["O", 0.6793, 0.2354, 0.7468], ["Ge", 0.9709, 0.853, 0.6375], ["O", 0.1513, 0.3288, 0.6136], ["O", 0.5178, 0.2996, 0.7109], ["O", 0.3744, 0.4913, 0.9246], ["O", 0.0741, 0.509, 0.6627], ["O", 0.6625, 0.6416, 0.9237], ["O", 0.4986, 0.5074, 0.6147], ["O", 0.1745, 0.3525, 0.9684], ["O", 0.0905, 0.9077, 0.7115], ["Ge", 0.7058, 0.5255, 0.9448], ["O", 0.1827, 0.8605, 0.6132], ["O", 0.8272, 0.1687, 0.966], ["O", 0.6232, 0.2709, 0.8577], ["O", 0.007, 0.5048, 0.9635], ["O", 0.3069, 0.1527, 0.6112], ["O", 0.9447, 0.2885, 0.7567], ["Ge", 0.2707, 0.0903, 0.8849], ["O", 0.5678, 0.9567, 0.8709], ["Mg", 0.8023, 0.772, 0.8942], ["Ge", 0.0786, 0.5294, 0.6999], ["Ge", 0.2403, 0.1843, 0.7721], ["O", 0.2361, 0.1695, 0.8089], ["O", 0.5819, 0.5021, 0.6695], ["Ge", 0.8487, 0.331, 0.7296], ["Mg", 0.7105, 0.9381, 0.8353], ["O", 0.4187, 0.4607, 0.8356], ["O", 0.6711, 0.836, 0.6128], ["O", 0.7729, 0.5487, 0.8284], ["O", 0.9948, 0.725, 0.661], ["O", 0.1898, 0.7263, 0.7029], ["O", 0.8511, 0.035, 0.8022], ["Ge", 0.4926, 0.1577, 0.7325], ["Ge", 0.4784, 0.5548, 0.6495], ["O", 0.0146, 0.4967, 0.6134], ["Ge", 0.1499, 0.8474, 0.6814], ["Ge", 0.8596, 0.7314, 0.8396], ["O", 0.9246, 0.5143, 0.7201], ["O", 0.5737, 0.0535, 0.8088], ["O", 0.8613, 0.6853, 0.6149], ["O", 0.3043, 0.6943, 0.8648]]}, "structure_after_r2scan": {"lattice_angstrom": [[9.228, 5.328, 0.0], [-9.228, 5.328, 0.0], [0.0, 0.0, 47.346]], "sites_fractional": [["Si", 0.0009, 0.4986, 0.578], ["Si", 0.1661, 0.8355, 0.5779], ["Si", 0.9973, 0.9974, 0.5774], ["Si", 0.1605, 0.3309, 0.5774], ["Si", 0.3282, 0.6623, 0.5798], ["Si", 0.3323, 0.1659, 0.5785], ["Si", 0.4987, 0.5007, 0.5798], ["Si", 0.6677, 0.8346, 0.5786], ["Si", 0.4951, 0.0004, 0.5791], ["Si", 0.6705, 0.3345, 0.5808], ["Si", 0.8361, 0.6685, 0.579], ["Si", 0.8286, 0.1637, 0.5806], ["C", 0.1664, 0.6679, 0.5657], ["C", 0.3315, 0.0005, 0.5648], ["C", 0.1653, 0.1664, 0.5656], ["C", 0.3312, 0.4983, 0.5659], ["C", 0.4969, 0.8317, 0.5672], ["C", 0.5008, 0.3341, 0.5671], ["C", 0.6665, 0.666, 0.5663], ["C", 0.8326, 0.0002, 0.5653], ["C", 0.6635, 0.1654, 0.5661], ["C", 0.8344, 0.5012, 0.5661], ["C", 0.9993, 0.8329, 0.5647], ["C", 0.9959, 0.3309, 0.565], ["Si", 0.1668, 0.667, 0.5257], ["Si", 0.3333, 0.0003, 0.5254], ["Si", 0.1664, 0.1668, 0.5255], ["Si", 0.3331, 0.4998, 0.5259], ["Si", 0.4991, 0.8329, 0.5263], ["Si", 0.5005, 0.3334, 0.5264], ["Si", 0.6668, 0.6662, 0.526], ["Si", 0.8331, 0.0003, 0.5257], ["Si", 0.6661, 0.1665, 0.5263], ["Si", 0.8334, 0.5, 0.526], ["Si", 0.9996, 0.8328, 0.5253], ["Si", 0.9986, 0.3324, 0.5256], ["C", 0.1667, 0.5, 0.5125], ["C", 0.3333, 0.8333, 0.5125], ["C", 0.1667, 1.0, 0.5125], ["C", 0.3333, 0.3333, 0.5125], ["C", 0.5, 0.6667, 0.5125], ["C", 0.5, 0.1667, 0.5125], ["C", 0.6667, 0.5, 0.5125], ["C", 0.8333, 0.8333, 0.5125], ["C", 0.6667, 1.0, 0.5125], ["C", 0.8333, 0.3333, 0.5125], ["C", 0.0, 0.6667, 0.5125], ["C", 0.0, 0.1667, 0.5125], ["Si", 0.1667, 0.5, 0.4725], ["Si", 0.3333, 0.8333, 0.4725], ["Si", 0.1667, 1.0, 0.4725], ["Si", 0.3333, 0.3333, 0.4725], ["Si", 0.5, 0.6667, 0.4725], ["Si", 0.5, 0.1667, 0.4725], ["Si", 0.6667, 0.5, 0.4725], ["Si", 0.8333, 0.8333, 0.4725], ["Si", 0.6667, 1.0, 0.4725], ["Si", 0.8333, 0.3333, 0.4725], ["Si", 0.0, 0.6667, 0.4725], ["Si", 0.0, 0.1667, 0.4725], ["C", 0.1667, 0.6667, 0.4591], ["C", 0.3333, 0.0, 0.4591], ["C", 0.1667, 0.1667, 0.4591], ["C", 0.3333, 0.5, 0.4591], ["C", 0.5, 0.8333, 0.4591], ["C", 0.5, 0.3333, 0.4591], ["C", 0.6667, 0.6667, 0.4591], ["C", 0.8333, 0.0, 0.4591], ["C", 0.6667, 0.1667, 0.4591], ["C", 0.8333, 0.5, 0.4591], ["C", 0.0, 0.8333, 0.4591], ["C", 0.0, 0.3333, 0.4591], ["Si", 0.1667, 0.6667, 0.4193], ["Si", 0.3333, 0.0, 0.4193], ["Si", 0.1667, 0.1667, 0.4193], ["Si", 0.3333, 0.5, 0.4193], ["Si", 0.5, 0.8333, 0.4193], ["Si", 0.5, 0.3333, 0.4193], ["Si", 0.6667, 0.6667, 0.4193], ["Si", 0.8333, 0.0, 0.4193], ["Si", 0.6667, 0.1667, 0.4193], ["Si", 0.8333, 0.5, 0.4193], ["Si", 0.0, 0.8333, 0.4193], ["Si", 0.0, 0.3333, 0.4193], ["C", 1.0, 0.5, 0.4061], ["C", 0.1667, 0.8333, 0.4061], ["C", 0.0, 0.0, 0.4061], ["C", 0.1667, 0.3333, 0.4061], ["C", 0.3333, 0.6667, 0.4061], ["C", 0.3333, 0.1667, 0.4061], ["C", 0.5, 0.5, 0.4061], ["C", 0.6667, 0.8333, 0.4061], ["C", 0.5, 1.0, 0.4061], ["C", 0.6667, 0.3333, 0.4061], ["C", 0.8333, 0.6667, 0.4061], ["C", 0.8333, 0.1667, 0.4061], ["Si", 1.0, 0.5, 0.3661], ["Si", 0.1667, 0.8333, 0.3661], ["Si", 0.0, 0.0, 0.3661], ["Si", 0.1667, 0.3333, 0.3661], ["Si", 0.3333, 0.6667, 0.3661], ["Si", 0.3333, 0.1667, 0.3661], ["Si", 0.5, 0.5, 0.3661], ["Si", 0.6667, 0.8333, 0.3661], ["Si", 0.5, 1.0, 0.3661], ["Si", 0.6667, 0.3333, 0.3661], ["Si", 0.8333, 0.6667, 0.3661], ["Si", 0.8333, 0.1667, 0.3661], ["C", 0.1667, 0.6667, 0.3528], ["C", 0.3333, 0.0, 0.3528], ["C", 0.1667, 0.1667, 0.3528], ["C", 0.3333, 0.5, 0.3528], ["C", 0.5, 0.8333, 0.3528], ["C", 0.5, 0.3333, 0.3528], ["C", 0.6667, 0.6667, 0.3528], ["C", 0.8333, 0.0, 0.3528], ["C", 0.6667, 0.1667, 0.3528], ["C", 0.8333, 0.5, 0.3528], ["C", 0.0, 0.8333, 0.3528], ["C", 0.0, 0.3333, 0.3528], ["H", 0.1667, 0.6667, 0.3302], ["H", 0.3333, 0.0, 0.3302], ["H", 0.1667, 0.1667, 0.3302], ["H", 0.3333, 0.5, 0.3302], ["H", 0.5, 0.8333, 0.3302], ["H", 0.5, 0.3333, 0.3302], ["H", 0.6667, 0.6667, 0.3302], ["H", 0.8333, 0.0, 0.3302], ["H", 0.6667, 0.1667, 0.3302], ["H", 0.8333, 0.5, 0.3302], ["H", 0.0, 0.8333, 0.3302], ["H", 0.0, 0.3333, 0.3302], ["Si", 0.0008, 0.4981, 0.9983], ["Si", 0.1699, 0.8336, 0.9986], ["Si", 0.0002, 0.9982, 0.9988], ["Si", 0.166, 0.3344, 0.0019], ["Si", 0.3399, 0.6656, 0.9995], ["Si", 0.332, 0.1732, 0.9995], ["Si", 0.5051, 0.5014, 0.0026], ["Si", 0.6646, 0.8289, 0.9999], ["Si", 0.4987, 0.002, 0.9991], ["Si", 0.6677, 0.3349, 0.0012], ["Si", 0.8362, 0.6648, 0.0003], ["Si", 0.8332, 0.1652, 0.0], ["C", 0.1698, 0.6656, 0.0117], ["C", 0.333, 0.0044, 0.012], ["C", 0.1647, 0.1657, 0.0132], ["C", 0.3366, 0.5001, 0.014], ["C", 0.5009, 0.8351, 0.013], ["C", 0.5, 0.3328, 0.0137], ["C", 0.6706, 0.6678, 0.014], ["C", 0.8333, 0.9971, 0.0122], ["C", 0.6661, 0.1667, 0.0132], ["C", 0.8361, 0.4996, 0.0136], ["C", 0.0025, 0.8331, 0.0122], ["C", 0.9991, 0.3331, 0.0134], ["Si", 0.1671, 0.6662, 0.0524], ["Si", 0.3332, 0.0011, 0.0526], ["Si", 0.166, 0.1657, 0.0532], ["Si", 0.334, 0.5004, 0.0536], ["Si", 0.5, 0.8338, 0.0529], ["Si", 0.4996, 0.3326, 0.0536], ["Si", 0.6677, 0.6674, 0.0536], ["Si", 0.8332, 0.9991, 0.0527], ["Si", 0.6664, 0.1665, 0.053], ["Si", 0.8344, 0.4999, 0.0532], ["Si", 0.0005, 0.8333, 0.0526], ["Si", 0.9993, 0.3335, 0.0531], ["C", 0.1667, 0.5, 0.0664], ["C", 0.3333, 0.8333, 0.0664], ["C", 0.1667, 1.0, 0.0664], ["C", 0.3333, 0.3333, 0.0664], ["C", 0.5, 0.6667, 0.0664], ["C", 0.5, 0.1667, 0.0664], ["C", 0.6667, 0.5, 0.0664], ["C", 0.8333, 0.8333, 0.0664], ["C", 0.6667, 1.0, 0.0664], ["C", 0.8333, 0.3333, 0.0664], ["C", 0.0, 0.6667, 0.0664], ["C", 0.0, 0.1667, 0.0664], ["Si", 0.1667, 0.5, 0.1064], ["Si", 0.3333, 0.8333, 0.1064], ["Si", 0.1667, 1.0, 0.1064], ["Si", 0.3333, 0.3333, 0.1064], ["Si", 0.5, 0.6667, 0.1064], ["Si", 0.5, 0.1667, 0.1064], ["Si", 0.6667, 0.5, 0.1064], ["Si", 0.8333, 0.8333, 0.1064], ["Si", 0.6667, 1.0, 0.1064], ["Si", 0.8333, 0.3333, 0.1064], ["Si", 0.0, 0.6667, 0.1064], ["Si", 0.0, 0.1667, 0.1064], ["C", 0.1667, 0.6667, 0.1197], ["C", 0.3333, 0.0, 0.1197], ["C", 0.1667, 0.1667, 0.1197], ["C", 0.3333, 0.5, 0.1197], ["C", 0.5, 0.8333, 0.1197], ["C", 0.5, 0.3333, 0.1197], ["C", 0.6667, 0.6667, 0.1197], ["C", 0.8333, 0.0, 0.1197], ["C", 0.6667, 0.1667, 0.1197], ["C", 0.8333, 0.5, 0.1197], ["C", 0.0, 0.8333, 0.1197], ["C", 0.0, 0.3333, 0.1197], ["Si", 0.1667, 0.6667, 0.1596], ["Si", 0.3333, 0.0, 0.1596], ["Si", 0.1667, 0.1667, 0.1596], ["Si", 0.3333, 0.5, 0.1596], ["Si", 0.5, 0.8333, 0.1596], ["Si", 0.5, 0.3333, 0.1596], ["Si", 0.6667, 0.6667, 0.1596], ["Si", 0.8333, 0.0, 0.1596], ["Si", 0.6667, 0.1667, 0.1596], ["Si", 0.8333, 0.5, 0.1596], ["Si", 0.0, 0.8333, 0.1596], ["Si", 0.0, 0.3333, 0.1596], ["C", 1.0, 0.5, 0.1727], ["C", 0.1667, 0.8333, 0.1727], ["C", 0.0, 0.0, 0.1727], ["C", 0.1667, 0.3333, 0.1727], ["C", 0.3333, 0.6667, 0.1727], ["C", 0.3333, 0.1667, 0.1727], ["C", 0.5, 0.5, 0.1727], ["C", 0.6667, 0.8333, 0.1727], ["C", 0.5, 1.0, 0.1727], ["C", 0.6667, 0.3333, 0.1727], ["C", 0.8333, 0.6667, 0.1727], ["C", 0.8333, 0.1667, 0.1727], ["Si", 1.0, 0.5, 0.2127], ["Si", 0.1667, 0.8333, 0.2127], ["Si", 0.0, 0.0, 0.2127], ["Si", 0.1667, 0.3333, 0.2127], ["Si", 0.3333, 0.6667, 0.2127], ["Si", 0.3333, 0.1667, 0.2127], ["Si", 0.5, 0.5, 0.2127], ["Si", 0.6667, 0.8333, 0.2127], ["Si", 0.5, 1.0, 0.2127], ["Si", 0.6667, 0.3333, 0.2127], ["Si", 0.8333, 0.6667, 0.2127], ["Si", 0.8333, 0.1667, 0.2127], ["C", 0.1667, 0.6667, 0.226], ["C", 0.3333, 0.0, 0.226], ["C", 0.1667, 0.1667, 0.226], ["C", 0.3333, 0.5, 0.226], ["C", 0.5, 0.8333, 0.226], ["C", 0.5, 0.3333, 0.226], ["C", 0.6667, 0.6667, 0.226], ["C", 0.8333, 0.0, 0.226], ["C", 0.6667, 0.1667, 0.226], ["C", 0.8333, 0.5, 0.226], ["C", 0.0, 0.8333, 0.226], ["C", 0.0, 0.3333, 0.226], ["H", 0.1667, 0.6667, 0.2486], ["H", 0.3333, 0.0, 0.2486], ["H", 0.1667, 0.1667, 0.2486], ["H", 0.3333, 0.5, 0.2486], ["H", 0.5, 0.8333, 0.2486], ["H", 0.5, 0.3333, 0.2486], ["H", 0.6667, 0.6667, 0.2486], ["H", 0.8333, 0.0, 0.2486], ["H", 0.6667, 0.1667, 0.2486], ["H", 0.8333, 0.5, 0.2486], ["H", 0.0, 0.8333, 0.2486], ["H", 0.0, 0.3333, 0.2486], ["O", 0.0372, 0.9756, 0.7598], ["Mg", 0.6186, 0.2428, 0.899], ["O", 0.6587, 0.995, 0.6629], ["O", 0.3571, 0.1041, 0.7584], ["Ge", 0.4122, 0.7723, 0.8895], ["Mg", 0.322, 0.728, 0.734], ["O", 0.2055, 0.2845, 0.7619], ["O", 0.1843, 0.4678, 0.7233], ["O", 0.3077, 0.865, 0.6619], ["O", 0.1549, 0.9865, 0.6551], ["O", 0.2634, 0.7623, 0.9089], ["Ge", 0.2461, 0.2451, 0.8339], ["O", 0.7396, 0.3412, 0.6699], ["Ge", 0.4897, 0.8382, 0.7896], ["Ge", 0.0243, 0.0182, 0.9276], ["O", 0.9292, 0.3899, 0.8601], ["O", 0.6935, 0.3431, 0.6147], ["O", 0.1221, 0.3131, 0.8301], ["Mg", 0.1838, 0.6659, 0.9465], ["O", 0.3267, 0.191, 0.9632], ["Mg", 0.1488, 0.7206, 0.8715], ["O", 0.7548, 0.4332, 0.9175], ["O", 0.1278, 0.9438, 0.9123], ["O", 0.3524, 0.6566, 0.9644], ["O", 0.9463, 0.2697, 0.7032], ["Ge", 0.325, 0.0025, 0.6348], ["O", 0.9567, 0.7071, 0.8685], ["Mg", 0.753, 0.0294, 0.8906], ["Ge", 0.2748, 0.3148, 0.9436], ["Ge", 0.6642, 0.818, 0.7374], ["Ge", 0.7037, 0.8744, 0.6479], ["O", 0.0052, 0.9926, 0.6123], ["O", 0.8219, 0.9282, 0.7169], ["O", 0.835, 0.6537, 0.9657], ["O", 0.4093, 0.1304, 0.9071], ["O", 0.83, 0.2698, 0.8136], ["O", 0.8467, 0.084, 0.8549], ["Ge", 0.5642, 0.3062, 0.6751], ["Ge", 0.0887, 0.2819, 0.7336], ["Ge", 0.5112, 0.6432, 0.9426], ["O", 0.542, 0.7148, 0.6609], ["O", 0.004, 0.9935, 0.964], ["O", 0.7136, 0.1442, 0.9158], ["Ge", 0.8793, 0.8705, 0.7839], ["Mg", 0.8282, 0.3175, 0.9428], ["Ge", 0.0014, 0.9682, 0.7195], ["O", 0.5286, 0.7367, 0.8136], ["O", 0.2802, 0.4497, 0.6567], ["O", 0.1419, 0.2006, 0.9195], ["O", 0.739, 0.7483, 0.8542], ["O", 0.8599, 0.8717, 0.6582], ["O", 0.9354, 0.7823, 0.8076], ["O", 0.8186, 0.1549, 0.6142], ["O", 0.1967, 0.1403, 0.865], ["Mg", 0.4777, 0.8622, 0.6829], ["Mg", 0.4895, 0.0239, 0.8449], ["O", 0.4703, 0.1419, 0.6568], ["O", 0.3077, 0.6378, 0.6147], ["Ge", 0.7722, 0.3574, 0.8397], ["O", 0.4218, 0.945, 0.7176], ["O", 0.1855, 0.8348, 0.9643], ["O", 0.7462, 0.7452, 0.7606], ["O", 0.2884, 0.9323, 0.8614], ["Mg", 0.6699, 0.162, 0.6379], ["Mg", 0.7566, 0.1122, 0.783], ["O", 0.494, 0.0045, 0.9645], ["Ge", 0.1632, 0.4841, 0.6326], ["Mg", 0.8644, 0.494, 0.64], ["Mg", 0.1578, 0.1639, 0.6337], ["Ge", 0.9461, 0.253, 0.8404], ["O", 0.5212, 0.5054, 0.9674], ["O", 0.5302, 0.7788, 0.9167], ["O", 0.6301, 0.9227, 0.7623], ["O", 0.8599, 0.9405, 0.9099], ["O", 0.4756, 0.0048, 0.6139], ["O", 0.3245, 0.7464, 0.7744], ["Mg", 0.3867, 0.5728, 0.8349], ["Mg", 0.6547, 0.9943, 0.9462], ["O", 0.5071, 0.74, 0.7183], ["Mg", 0.3315, 0.0088, 0.943], ["O", 0.6701, 0.3484, 0.9662], ["O", 0.6457, 0.8126, 0.9649], ["O", 0.1117, 0.1519, 0.7132], ["O", 0.6603, 0.1889, 0.7447], ["Ge", 0.9815, 0.8402, 0.6358], ["O", 0.1464, 0.3238, 0.6129], ["O", 0.496, 0.2585, 0.71], ["O", 0.3702, 0.4759, 0.9246], ["O", 0.0514, 0.4783, 0.6621], ["O", 0.6583, 0.6229, 0.9235], ["O", 0.498, 0.5032, 0.6143], ["O", 0.1671, 0.3401, 0.9677], ["O", 0.0848, 0.8718, 0.7107], ["Ge", 0.7035, 0.5105, 0.9448], ["O", 0.168, 0.8537, 0.6128], ["O", 0.8228, 0.1596, 0.9661], ["O", 0.6161, 0.2298, 0.8569], ["O", 0.0021, 0.4954, 0.9634], ["O", 0.3168, 0.1515, 0.6135], ["O", 0.9258, 0.2394, 0.7553], ["Ge", 0.2592, 0.044, 0.8845], ["O", 0.5567, 0.9157, 0.87], ["Mg", 0.8035, 0.7444, 0.8938], ["Ge", 0.0608, 0.4872, 0.6994], ["Ge", 0.2206, 0.1344, 0.7704], ["O", 0.2189, 0.1184, 0.8071], ["O", 0.5441, 0.4566, 0.6696], ["Ge", 0.8318, 0.2884, 0.7287], ["Mg", 0.6993, 0.8955, 0.8346], ["O", 0.4046, 0.4038, 0.8348], ["O", 0.673, 0.8313, 0.6125], ["O", 0.7642, 0.5053, 0.8275], ["O", 0.9896, 0.7057, 0.6598], ["O", 0.1755, 0.6844, 0.7026], ["O", 0.8396, 0.9885, 0.8012], ["Ge", 0.4744, 0.1145, 0.7305], ["Ge", 0.4661, 0.5351, 0.649], ["O", 0.0152, 0.4959, 0.6128], ["Ge", 0.144, 0.8084, 0.6811], ["Ge", 0.8499, 0.6884, 0.8388], ["O", 0.9144, 0.4745, 0.7218], ["O", 0.5654, 0.0032, 0.8089], ["O", 0.8599, 0.6809, 0.614], ["O", 0.3042, 0.65, 0.8629]]}, "definitions": "The barrier for holes is the channel's valence edge less the insulator's, and that for electrons is the insulator's conduction edge less the channel's. By our own rule, the glass's valence edge passes over one filled level for every 20 anions, which in oxides usually puts it 0.2 to 0.7 eV under the highest, and with nitrogen can put it further. Its conduction edge passes over up to as many empty levels that are spread over fewer than ten atoms.", "run_times": ["r²SCAN and HSE06 on the channel's crystal (8 atoms): 8 s on 16 vCPUs (Intel Xeon).", "melt, quench and vibrations of the glass with PET-MAD, 6 runs (117 atoms): 1,031 to 1,097 s each on 4 vCPUs (Intel Xeon).", "r²SCAN relaxation of the glass in the DFT code, 6 runs (117 atoms): 153 to 381 s each on 16 vCPUs (AMD EPYC, Intel Xeon).", "levels of the glass in the DFT code, once with HSE06 and twice with dielectric-dependent PBE0, 6 runs (117 atoms): 289 to 491 s each on 16 vCPUs (AMD EPYC).", "melt and quench of the insulator on the channel with PET-MAD, 10 runs (292 atoms): 1,388 to 2,058 s each on 16 vCPUs (AMD EPYC).", "r²SCAN relaxation of the stack in the DFT code, 10 runs (388 atoms): 175 to 1,020 s each on 16 vCPUs (AMD EPYC, Intel Xeon)."]}